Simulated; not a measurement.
{"material": "amorphous Ba₀.₆Si₀.₄O₁.₂N₀.₁₃ on GaSb", "family": "amorphous insulators on silicon, germanium and other cubic channels", "design": {"channel": "GaSb", "host": "Ba", "guest": "Si", "share": 0.4, "nitrogen": 0.1}, "what": "band alignment of amorphous Ba₀.₆Si₀.₄O₁.₂N₀.₁₃ and GaSb(001), as the mean of 10 stacks", "method": "A stack is periodic, with two abrupt interfaces on GaSb(001), and has no native oxide, interlayer, hydrogen or fixed charge. Both of the channel's faces end in Ga. The insulator has just enough extra anions to take the electrons of the faces' cut bonds. The insulator was melted and quenched between the faces by the learned potential PET-MAD, with every mass set to 25 u, under restraints that keep the channel whole, its back bonds free of anions, the anions apart and the film unpolarised. Then r²SCAN relaxed it for up to about eight steps at one k-point, with the channel's inner planes held, and lined up the two sides by the potentials at their atoms. The insulator's edges are medians over 6 cells of the glass alone, which PET-MAD quenched and r²SCAN relaxed. They are from PBE0 with 1/ε∞ of exact exchange, in one snapshot of PET-MAD's zero-point and 300 K vibrations. The channel's edges are HSE06's at r²SCAN's lattice, with the valence edge raised as spin–orbit coupling raises r²SCAN's. The code is our DFT code, but for the channel's lattice and spin–orbit shift and the glass's ε∞, which are VASP's. The optical permittivity is from r²SCAN in VASP.", "check_against_measurements": {"summary": "This method failed its check, against internal photoemission from one group on 12 channels and photoemission from seven groups on silicon. Between channels, a change in the insulator's conduction edge over the channel's valence edge was 0.68 eV off (root mean square), where 0.5 was allowed and predicting no change gives 0.70. A change of insulator was 0.69 eV off for electrons, against 0.64, and 0.87 for holes, against 0.92. Without silica, both were about twice as far off as predicting no change. Against internal photoemission, the conduction edges of insulators other than silica lay 0.5 eV too low on silicon, on average, and 0.5 eV too high on germanium. Barriers for holes were 0.7 eV too high on average, and Al₂O₃'s and HfO₂'s on silicon 0.9 to 2.3 eV too high. Nine of the alloy channels weren't compared, SiGe among them. The channel's gap, which the barrier for electrons subtracts, is unchecked, as are the density, the permittivity and the bonds.", "properties": {}}, "caveats": ["The potential feels no long-range field, and it sets where the ions near the interface end up, and so the interface's dipole. Melting eight pairs again in r²SCAN moved their mean barriers by up to 0.7 eV, and the standard errors leave that out.", "A stack has a gap if r²SCAN gives it over 0.3 eV at its one k-point. The others are averaged in, and the mean is unsound if they are the majority.", "By our own rule, a cell is partly crystallised if its cations' strongest Bragg peak is over half a perfect crystal's. Glassy ones have 0.15 to 0.4 of it, and some lie between.", "The hybrid's gaps of these glasses can miss those of real films by about 2 eV either way. Silica's is 9.9 eV against a measured 8.9 (Afanas'ev and Stesmans, 2000)."], "percent_of_stacks_with_a_gap": 60.0, "channel_gap_ev": 0.516, "values": {"electron_barrier_ev": 2.259, "hole_barrier_ev": 2.406, "insulator_gap_ev": 5.182, "density_g_cm3": 4.476, "optical_permittivity": 3.042}, "standard_errors_of_sampling": {"electron_barrier_ev": 0.191, "hole_barrier_ev": 0.165, "insulator_gap_ev": 0.153, "density_g_cm3": 0.042, "optical_permittivity": 0.027}, "standard_deviation_between_stacks_ev": 0.367, "with_the_glass_edges_from": {"r2scan": {"electron_barrier_ev": 1.539, "hole_barrier_ev": 1.023}, "hse06": {"electron_barrier_ev": 1.73, "hole_barrier_ev": 1.639}, "dielectric_dependent_pbe0_at_rest": {"electron_barrier_ev": 2.275, "hole_barrier_ev": 2.451}}, "partly_crystallised_but_counted_with_the_rest": {"stacks": "0 of 10", "cells_of_the_glass": "0 of 6"}, "definitions": "The barrier for holes is the channel's valence edge less the insulator's, and that for electrons is the insulator's conduction edge less the channel's. By our own rule, the glass's valence edge passes over one filled level for every 20 anions, which in oxides usually puts it 0.2 to 0.7 eV under the highest, and with nitrogen can put it further. Its conduction edge passes over up to as many empty levels that are spread over fewer than ten atoms.", "run_times": ["r²SCAN and HSE06 on the channel's crystal in our DFT code (8 atoms): 64 s on 16 vCPUs (AMD EPYC).", "melt, quench and vibrations of the glass with PET-MAD, 6 runs (105 atoms): 956 to 3,351 s each on 4 vCPUs (AMD EPYC, Intel Xeon).", "r²SCAN relaxation of the glass in our DFT code, 6 runs (105 atoms): 312 to 780 s each on 16 vCPUs (Intel Xeon).", "levels of the glass in our DFT code, once with HSE06 and twice with dielectric-dependent PBE0, 6 runs (105 atoms): 253 to 724 s each on 16 vCPUs (AMD EPYC, Intel Xeon).", "melt and quench of the insulator on the channel with PET-MAD, 10 runs (251 atoms): 572 to 1,779 s each on 16 vCPUs (AMD EPYC, Intel Xeon).", "r²SCAN relaxation of the stack in our DFT code, 10 runs (251 atoms): 363 to 861 s each on 16 vCPUs (AMD EPYC, Intel Xeon)."]}